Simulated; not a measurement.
{"formula": "TiO(SeO4)", "space_group": "Pnma", "property": "electric field gradients and quadrupole couplings", "method": {"name": "r²SCAN", "program": "dft", "known_error": "In our tests on 74 crystals, 83 quadrupole couplings of various elements lay typically 10% from the measured ones, and within 25% four times in five, though small ones can be far off."}, "notes": ["The gradients are for atoms at rest. Vzz is the tensor's principal value of largest size. A coupling is the size of eQVzz/h, for the isotope's tabulated quadrupole moment Q (Stone, IAEA, INDC(NDS)-0833, 2021). A site's number counts its element's sites in the structure's order.", "The remaining notes are on the crystal's structure and ground state.", "The gap in r²SCAN is typically 20 to 30% too narrow, by our tests."], "caution": "The crystal's structure or ground state is in some doubt; see the notes after the results.", "values": {"sites": {"Ti": {"Vzz_1e21_V_per_m2": 3.94, "asymmetry": 0.76, "Vzz_axis": "towards a neighbouring O", "isotope": "49Ti", "quadrupole_coupling_size_MHz": 23.5, "highest_NQR_line_MHz": 4.73}, "Se": {"Vzz_1e21_V_per_m2": 1.33, "asymmetry": 0.08}, "O1": {"Vzz_1e21_V_per_m2": 2.19, "asymmetry": 0.62, "isotope": "17O", "quadrupole_coupling_size_MHz": 1.35, "highest_NQR_line_MHz": 0.381}, "O2": {"Vzz_1e21_V_per_m2": 17.6, "asymmetry": 0.09, "isotope": "17O", "quadrupole_coupling_size_MHz": 10.9, "highest_NQR_line_MHz": 3.26}, "O3": {"Vzz_1e21_V_per_m2": 17.6, "asymmetry": 0.15, "isotope": "17O", "quadrupole_coupling_size_MHz": 10.9, "highest_NQR_line_MHz": 3.25}, "O4": {"Vzz_1e21_V_per_m2": 18.1, "asymmetry": 0.04, "isotope": "17O", "quadrupole_coupling_size_MHz": 11.2, "highest_NQR_line_MHz": 3.37}}}, "structure": {"cell": {"a": 11.47, "b": 5.398, "c": 6.745}, "sites": [["Ti", "4c", 0.0528, 0.25, 0.1485], ["Se", "4c", 0.3455, 0.25, 0.977], ["O", "4a", 0, 0, 0], ["O", "4c", 0.2037, 0.25, 0.0048], ["O", "4c", 0.4019, 0.25, 0.2004], ["O", "8d", 0.119, 0.0025, 0.3605]], "relaxed_in": "r²SCAN", "starting_structure": "a guess, made by putting other elements into another crystal's structure, and relaxing or resizing it with learned potentials"}, "ground_state": {"method": "r²SCAN", "program": "dft", "energy_above_hull_meV_per_atom": 38, "magnetic_order": "none"}, "notes_on_the_results": {"notes": ["The remaining notes are on the crystal's structure and ground state.", "Another structure of this formula, one built by analogy with a form of TiSO₅, in space group C2/c, lies 19 meV per atom below the crystal."]}, "run_times": {"this_property": ["r²SCAN single point with electric field gradients (28 atoms, 108 k-points): 12 s on 16 vCPUs (AMD EPYC)."]}}